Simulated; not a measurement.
{"material": "amorphous La₅₈Al₄₂ oxide", "nominal_atomic_percent": {"Al": 16.8, "La": 23.2, "O": 60.0}, "how_its_cells_were_made": "The learned potential PET-MAD-S 1.6 cooled 6 melts of about 100 atoms (starting temperature 3500 to 4300 K) at 78 to 95 K/ps, with its pressure corrected to DFT's, to 45% of their starting temperature, and then to 300 K in a few ps. VASP, in r²SCAN+rVV10 without spin, then relaxed each glass's atoms and volume at 0 K. Springs kept the hot anions from pairing. So fast a quench leaves more disorder than a real glass has, and the composition may really crystallise or unmix.", "cells": 6, "density": {"method": "The volume that VASP's r²SCAN+rVV10 gave after the learned potential's quench.", "known_error": "It was 4% from the measured density (root mean square) in 45 oxide glasses and dense films.", "g_per_cm3": 5.14}, "thermal_conductivity": {"method": "Calculated by the harmonic theory of Allen and Feldman, in r²SCAN+rVV10 without spin, by our plane-wave PAW DFT code. That relaxed each cell's atoms again at its volume, to 0.003 eV/Å, and found its force constants by perturbation theory, at 500 eV and Γ. They were interpolated to 4×4×4 wavevectors, with the long-ranged forces of the Born charges. A mode's diffusivity sums its couplings to the others by the heat flux, and we gave that sum's delta function a Gaussian's standard deviation of 0.99 to 1 meV, which is four spacings of the lower half of the modes. The modes have Bose–Einstein statistics, and the structure is frozen at every temperature. Anharmonicity, the long free paths of sound waves, any electrons' heat and a film's interfaces are left out.", "known_error": "It usually reads low, and it failed its check on films. For about 55 bulk oxide glasses at room temperature, it gave a median 0.8 of the measured value, and 0.65 to 1.1 for eight in ten. About a quarter of those were measured as diffusivities, which we multiplied by our own heat capacities. For 19 oxide and nitride films the median was 0.8 too, but that range was 0.5 to 1.6, and it predicted the changes between one laboratory's films no better than assuming none. In–Zn and In–Ga–Zn oxides read 0.45 to 0.75, and no oxide of Hf or Zr could be checked. Other temperatures are nearly unchecked, and the cold values can be much lower still, as Si₃N₄'s was at 100 K.", "numerical_tests": "In tests on three to fourteen oxide cells each, other k-points, a higher cutoff or HSE06 moved the value at 300 K by under 2%. Twice the atoms moved Al₂O₃'s by 2%, and SiO₂'s by −1 ± 8%. VASP's force constants, with our own sum, agreed within 3% in two cells.", "cautions": ["Some of these results are doubtful; see the notes after them."], "at_300_k_w_per_m_k": 0.738, "its_standard_error_over_the_cells": 0.01, "by_cell_at_300_k_w_per_m_k": {"1": 0.724, "2": 0.78, "3": 0.737, "4": 0.691, "5": 0.741, "6": 0.754}, "thermal_diffusivity_at_300_k_mm2_per_s": 0.348, "by_temperature_w_per_m_k": {"100 K": 0.386, "150 K": 0.527, "200 K": 0.624, "250 K": 0.691, "300 K": 0.738, "400 K": 0.795, "500 K": 0.826, "600 K": 0.845}, "notes_on_the_results": {"cautions": ["In cell 1, some interpolated modes away from Γ are imaginary, and are left out."]}}, "minimum_thermal_conductivity": {"method": "Cahill and Pohl's formula, for comparison, with the speeds of sound from Voigt's averages of VASP's r²SCAN+rVV10 elastic constants. For those a learned potential proposed how the ions follow a strain.", "known_error": "For about 75 oxides and nitrides, the value at 300 K was a median 1.0 times the measured one, and 0.7 to 1.6 for eight in ten. Such cells' Young's moduli average about a fifth under the measured ones, so the speeds are probably a tenth low.", "longitudinal_and_transverse_speeds_km_per_s": [4.93, 2.49], "at_300_k_w_per_m_k": 0.82, "at_high_temperature_w_per_m_k": 0.91}, "thermodynamics": {"method": "Our harmonic sums over the same r²SCAN+rVV10 modes of our DFT code, at constant volume.", "known_error": "They weren't checked against measurements. They leave out anharmonicity, expansion, the glass transition and the configurational entropy.", "heat_capacity_j_per_g_k": {"100 K": 0.186, "150 K": 0.269, "200 K": 0.331, "250 K": 0.377, "300 K": 0.411, "400 K": 0.456, "500 K": 0.481, "600 K": 0.497}, "vibrational_entropy_at_300_k_j_per_k_and_mole_of_atoms": 21.5, "zero_point_energy_mev_per_atom": 66.3}, "vibrations": {"method": "Our sums over the same harmonic r²SCAN+rVV10 modes and Allen–Feldman diffusivities of our DFT code, with the cells pooled. A participation ratio is 1 where all atoms share a mode's energy equally.", "known_error": "They weren't checked against measurements. In four cells of various glasses, VASP's wavenumbers agreed within about 5 cm⁻¹ (root mean square). So small a cell describes the lowest band poorly, and overstates a localised mode's participation ratio.", "columns": ["per cent of the modes", "their mean diffusivity in mm²/s", "per cent of the conductivity at 300 K", "their mean participation ratio at Γ", "per cent of the infrared intensity at Γ, by the Born charges of every cell"], "by_wavenumber_per_cm": {"0 to 100": [11.7, 0.531, 23.1, 0.21, 1.7], "100 to 200": [19.8, 0.356, 25.4, 0.33, 12.5], "200 to 300": [17.0, 0.308, 17.4, 0.4, 19.5], "300 to 400": [15.2, 0.356, 16.1, 0.38, 17.5], "400 to 500": [10.9, 0.373, 10.5, 0.38, 11.2], "500 to 600": [6.8, 0.225, 3.4, 0.26, 5.8], "600 to 700": [6.1, 0.136, 1.5, 0.16, 10.7], "700 to 800": [7.6, 0.153, 1.7, 0.14, 12.5], "800 to 900": [4.2, 0.172, 0.8, 0.1, 7.4], "900 to 1000": [0.6, 0.046, 0.0, 0.03, 1.0], "1000 to 1100": [0.1, 0.014, 0.0, 0.02, 0.1]}}, "dielectric_response": {"method": "Perturbation theory in r²SCAN+rVV10 by our DFT code, on a shifted 2×2×2 mesh, with the ions' part from the harmonic modes at Γ. One soft mode can dominate that part in a cell, so these are medians over every cell.", "known_error": "These weren't themselves checked against measurements. In 356 oxide cells both constants were a median 2% above those of a method in VASP, whose static constant erred by about 25% against measured oxides. That one was 1.6 to 1.8 times too high for five of nine films with much La or Zr, and only 0.4 to 0.6 of the four highest measured constants, those of Nb₂O₅, SrTa₂O₆, LaLuO₃ and a bismuth borate.", "electronic_dielectric_constant": 3.65, "static_dielectric_constant": 19.8, "mean_born_charges_e": {"Al": 2.63, "La": 4.0, "O": -2.28}}, "run_times": ["r²SCAN+rVV10 relaxation, perturbation theory with a field and Allen–Feldman sums in our DFT code, 6 runs (100 atoms): 531 to 601 s each on 16 vCPUs (AMD EPYC)."]}